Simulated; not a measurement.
{"film": "amorphous In–Ga oxide (In:Ga = 1:5)", "defect": "one added H", "method": "Plane-wave PAW DFT in VASP 6.6.1, with the potentials In_d, Ga_d_GW, Zn, O and H, at 450 eV, in a periodic amorphous cell of about 72 metal atoms, made self-consistent at the one k-point (¼, ¼, ¼). Each run begins with a rough one in PBEsol, which in a charged cell gives a BRMIX warning, as it starts from neutral atoms. Every run is a single point at a structure that r²SCAN relaxed in our DFT code, in a cell that a learned potential had quenched. A defect's structure is a minimum from a search about one site. It needn't be the lowest there, nor its charge the stable one. The cell has one defect for about 100 O, and a uniform background cancels any charge. Its O are matched to the perfect film's by the least movement, which also names any vacant site, and a distance from the defect is from the nearest of that site and its H. The O K edge is the absorption of X-rays by one O's 1s electron, in the dipole approximation, as the mean of three polarisations. The cell is made self-consistent, without spin, with a whole 1s electron or half of one taken from that O and from the cell, in the meta-GGA r²SCAN or LAK. With that density held, the empty levels are found at four special k-points. A line's energy is its level, plus the cost in total energy of the whole hole in the same functional, plus one constant for each method, which puts crystalline ZnO's highest peak at 537.6 eV, the median of seven published spectra, which span 1.1 eV. Lines are Gaussians, 1 eV wide at half height, and there are no vibrations or excitations of a second electron. Everything is for 528 to 548 eV. The edge is where the cross-section first reaches 0.25 Mb, the mean energy is weighted by it, and a peak is a maximum that stands out by 3% of the highest. An initial-state shift is the depth of r²SCAN's 1s level with no hole, less the mean in the perfect cell. For that, the levels of the half of the atoms that lie furthest from the defect are aligned with the perfect cell's. The O is the hydroxyl's, or at a vacancy the one within 4 Å whose level the vacancy changes most, up or down. It's compared with the O at the same site of the perfect film. A film's spectrum would be the mean over all its O. The initial-state shifts aren't corrected for the charged defect's periodic images or background. In, Ga and Zn count as bonded to O within 2.65, 2.35 and 2.5 Å, and to H within 2.45, 2.2 and 2.25, and H to O within 1.3.", "film's_making": "The film is modelled by 8 cubic, periodic and stoichiometric cells of 180 atoms, with no surface and no hydrogen of their own. A learned potential cooled each from a melt, at 10 K/ps from 1,900 to 700 K, at no pressure. r²SCAN relaxed the cells to zero pressure, though a cube keeps a shear stress of about 1 GPa, and aged them: it put a vacancy (neutral, and +2) or a proton at each O, or a hydride beside each metal atom, relaxed, undid that and relaxed again, and kept any form that was over 0.04 eV lower with no O–O or metal–metal bond. A wider search can still find lower ones. A sputtered or ALD film isn't made so, and its structure may differ.", "known_errors": "At three sites in r²SCAN with a whole hole, a 3×3×3 mesh in place of the four k-points changed the cross-section by 1% on average, and moved the edge and peaks by at most 0.1 eV, though a faint peak can come or go. No larger cell was tried, and no second code has repeated a spectrum.", "lab_check": "Six measured peaks of crystalline β-Ga₂O₃, In₂O₃ and Mg(OH)₂ were compared with our nearest ones. On the scale that we had fixed beforehand, from the highest peaks of ZnO and MgO, r²SCAN's with a whole hole were 1.0 eV off on average, or 30% of the peaks' spacing, which misses our bar of 15%. That matched different peaks of MgO, so after seeing the spectra we set the scale here on ZnO alone. On it the miss is 0.5 eV (15%) with a whole hole in either functional, which is no fresh test. Half a hole does as well on the oxides, but gives no separate first peak in the hydroxide. The heights weren't checked, and we found no measured spectrum of a film like these or of a defect.", "series": "O K edges: added H atoms in amorphous In–Ga oxide (In:Ga = 1:5)", "cell": {"name": "cell 5, site 150", "atoms_with_no_defect": "In12 Ga60 O108", "side_Å": 12.96, "film's_density_g/cm³": 5.5}, "charge": "+1", "hydrogen_is": "a hydroxyl", "atoms_within_4_Å_of_the_defect_or_described_below,_by_their_numbers_in_this_cell,_xyz_in_Å": "H 180: 0.00 0.00 0.00; O 102: -0.08 0.68 -0.71; O 155: 0.16 -1.00 1.46; Ga 52: -0.64 2.22 0.28; O 81: -1.47 1.28 1.58; Ga 23: 1.99 -1.14 1.11; Ga 37: 0.95 0.62 -2.36; Ga 29: -1.28 -1.36 -1.98; O 91: 0.43 -1.19 -2.50; Ga 35: -1.07 -2.40 1.17; O 86: -1.85 -2.26 -0.53; O 176: 2.57 -1.56 -0.59; O 150: 1.03 2.86 0.79; O 121: 2.69 0.44 1.67; In 8: -0.86 -0.01 3.18; O 104: -2.50 0.02 -2.19; O 144: 0.77 -3.41 0.24; Ga 58: 1.83 1.99 2.27; O 179: 1.66 2.41 -2.12; O 117: -2.44 -1.58 2.23; O 165: -0.90 2.93 -2.14; O 168: -0.29 1.20 -3.76", "O": "atom 102", "is": "a hydroxyl's O", "neighbours_(and_how_many_O_each_metal_has)": "Ga at 1.91 Å (4 O), Ga at 1.95 Å (5 O); H at 0.992 Å", "from_the_defect_Å": 0.99, "in_the_perfect_film": "Ga at 1.87 Å (4 O), Ga at 1.89 Å (5 O), Ga at 1.99 Å (5 O)", "moved_from_there_Å": 0.29, "initial-state_shift_in_r²SCAN_eV": 1.08, "of_which_the_change_from_the_perfect_film_eV": 1.14, "absorption_in_the_perfect_film": {"cross-section_in_Mb_at_every_0.5_eV_from_528_eV": {"r²SCAN, whole hole": "0.00 0.00 0.00 0.00 0.00 0.00 0.00 0.02 0.09 0.21 0.41 0.73 1.19 1.35 1.02 0.74 0.72 0.73 0.69 0.63 0.59 0.66 0.82 0.85 0.80 0.67 0.56 0.52 0.49 0.44 0.33 0.28 0.33 0.43 0.53 0.56 0.53 0.50 0.45 0.40 0.37", "r²SCAN, half a hole": "0.00 0.00 0.00 0.00 0.00 0.00 0.01 0.04 0.11 0.20 0.32 0.56 0.92 1.14 1.13 1.03 0.93 0.81 0.76 0.69 0.67 0.80 0.92 0.97 0.93 0.86 0.82 0.78 0.71 0.53 0.40 0.38 0.43 0.52 0.59 0.60 0.62 0.60 0.54 0.48 0.48", "LAK, whole hole": "0.00 0.00 0.00 0.00 0.00 0.00 0.01 0.03 0.10 0.23 0.44 0.76 1.20 1.29 0.95 0.72 0.73 0.72 0.66 0.59 0.54 0.63 0.78 0.82 0.78 0.66 0.55 0.50 0.48 0.43 0.34 0.30 0.34 0.41 0.50 0.53 0.51 0.49 0.45 0.40 0.36"}, "peaks_in_eV_(and_Mb)": {"r²SCAN, whole hole": "534.4 (1.37), 539.4 (0.86), 545.3 (0.56)", "r²SCAN, half a hole": "534.7 (1.16), 539.6 (0.97), 546.1 (0.62)", "LAK, whole hole": "534.3 (1.33), 539.4 (0.82), 545.4 (0.53)"}, "edge_eV": {"r²SCAN, whole hole": 532.6, "r²SCAN, half a hole": 532.75, "LAK, whole hole": 532.56}, "mean_energy_eV": {"r²SCAN, whole hole": 539.14, "r²SCAN, half a hole": 539.53, "LAK, whole hole": 539.11}}, "absorption_with_the_defect": {"cross-section_in_Mb_at_every_0.5_eV_from_528_eV": {"r²SCAN, whole hole": "0.00 0.00 0.00 0.00 0.00 0.00 0.00 0.00 0.00 0.00 0.01 0.05 0.16 0.40 0.78 1.19 1.23 0.97 0.92 0.98 1.02 1.05 0.93 0.84 0.87 0.91 0.93 0.93 0.75 0.56 0.49 0.47 0.43 0.37 0.32 0.34 0.40 0.45 0.44 0.42 0.43", "r²SCAN, half a hole": "0.00 0.00 0.00 0.00 0.00 0.00 0.00 0.00 0.00 0.01 0.03 0.07 0.16 0.28 0.51 0.87 1.05 0.91 0.78 0.74 0.81 0.92 0.88 0.83 0.93 1.05 1.26 1.34 1.12 0.93 0.85 0.76 0.65 0.52 0.44 0.46 0.51 0.52 0.49 0.52 0.53", "LAK, whole hole": "0.00 0.00 0.00 0.00 0.00 0.00 0.00 0.00 0.00 0.00 0.01 0.04 0.14 0.37 0.75 1.17 1.27 1.02 0.91 0.98 1.01 1.02 0.89 0.78 0.81 0.86 0.87 0.91 0.78 0.57 0.48 0.46 0.42 0.38 0.34 0.34 0.39 0.43 0.42 0.41 0.42"}, "peaks_in_eV_(and_Mb)": {"r²SCAN, whole hole": "535.8 (1.27), 538.4 (1.05), 541.3 (0.95)", "r²SCAN, half a hole": "535.9 (1.05), 538.6 (0.93), 541.3 (1.35)", "LAK, whole hole": "535.8 (1.29), 538.3 (1.02), 541.4 (0.91)"}, "edge_eV": {"r²SCAN, whole hole": 534.22, "r²SCAN, half a hole": 534.4, "LAK, whole hole": 534.28}, "mean_energy_eV": {"r²SCAN, whole hole": 539.89, "r²SCAN, half a hole": 540.64, "LAK, whole hole": 539.88}}, "change_from_the_perfect_film_eV": {"edge": {"r²SCAN, whole hole": 1.62, "r²SCAN, half a hole": 1.65, "LAK, whole hole": 1.72}, "mean energy": {"r²SCAN, whole hole": 0.75, "r²SCAN, half a hole": 1.11, "LAK, whole hole": 0.77}}, "run_times": ["r²SCAN ground state, with core levels and field gradients, in VASP, 2 runs (180 to 181 atoms): 736 to 812 s each on 16 vCPUs (AMD EPYC).", "r²SCAN single point with a core hole, and its absorption at that density, in VASP, 2 runs (180 to 181 atoms): 2,375 to 2,813 s each on 16 vCPUs (AMD EPYC, Intel Xeon).", "r²SCAN single point with half a core hole, and its absorption at that density, in VASP, 2 runs (180 to 181 atoms): 2,566 to 3,394 s each on 16 vCPUs (Intel Xeon).", "LAK single point with a core hole, and its absorption at that density, in VASP, 2 runs (180 to 181 atoms): 1,868 to 2,880 s each on 16 vCPUs (AMD EPYC, Intel Xeon).", "LAK ground state, with core levels and field gradients, in VASP, 2 runs (180 to 181 atoms): 806 to 1,156 s each on 16 vCPUs (AMD EPYC)."]}